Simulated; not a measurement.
{"formula": "Bi12NiO20", "space_group": "I23", "property": "relaxed structure and formation energy", "method": {"name": "r²SCAN", "program": "dft", "known_error": "On oxides and halides in our tests, it missed measured formation enthalpies by 0.07 eV per atom and volumes by 1% on average. Its competing phases and elements may have used any of our builds. Put on one zero, their energies agreed within 0.13 meV per atom in nine of ten, but about one magnetic run in fifty ended in another state."}, "notes": ["A learned potential took the relaxation's first steps, and DFT finished it. No distortion of lower symmetry was looked for, except any that an order of spins or orbitals brings, so the crystal may be unstable against one.", "The values with spin–orbit coupling rest on a further run, with no atom moved and the spins started along c. All the others leave it out. In our tests on four compounds of Pb, formation energies lay 0.12 eV per atom below measured enthalpies on average without the coupling, and 0.03 below with it.", "The hull is built from a list of measured and predicted phases of these elements, in the same method. Most of those were relaxed by a learned potential and then loosely by DFT, which in a few left the potential's cell as it was.", "In our tests the cohesive energies of 22 transition metals missed by 0.4 eV per atom on average, and a compound carries its elements' errors in proportion.", "Without spin–orbit coupling, which lowers free atoms of Tl, Pb, Bi and Po, the cohesive energy is too high.", "The states at the Fermi level are averaged over about 0.1 eV.", "A label such as O1 counts that element's sites, in the structure's order.", "Our list of phases has no other structure of this formula, so none was compared.", "The relaxed crystal is itself among the listed phases, one from the Materials Project.", "Without a U, r²SCAN can turn an insulating oxide or halide with moments into a metal.", "r²SCAN can give a metal moments that are too large, or that the real one lacks, and can choose the wrong order."], "caution": "Some of these results are doubtful; see the notes after them.", "structure": {"cell": {"a": 10.177}, "sites": [["Bi", "24f", 0.0159, 0.1763, 0.3179], ["Ni", "2a", 0, 0, 0], ["O", "8c", 0.1957, 0.1957, 0.1957], ["O", "8c", 0.3971, 0.3971, 0.3971], ["O", "24f", 0.0122, 0.3672, 0.7485]], "relaxed_in": "r²SCAN", "before_relaxation": {"source": "a calculated one from the Alexandria database", "space_group": "I23", "cell": {"a": 10.234}, "sites": [["Bi", "24f", 0.0115, 0.1757, 0.3165], ["Ni", "2a", 0, 0, 0], ["O", "8c", 0.193, 0.193, 0.193], ["O", "8c", 0.3939, 0.3939, 0.3939], ["O", "24f", 0.012, 0.369, 0.7514]]}}, "values": {"formation_energy_eV_per_atom": -1.226, "energy_above_hull_meV_per_atom": 27, "cohesive_energy_eV_per_atom": 3.92, "band_gap_eV": 0.0, "states_at_fermi_level_per_eV_per_atom": 0.06, "unenhanced_sommerfeld_coefficient_mJ_per_K2_per_mol_of_atoms": 0.15, "density_g_per_cm3": 9.09, "volume_Å3_per_atom": 15.97, "magnetic_order": "ferromagnetic", "kind_of_order_is_decided_in_this_method": false, "net_moment_μB_per_formula_unit": 4.0, "formation_energy_with_spin_orbit_eV_per_atom": -1.07, "band_gap_with_spin_orbit_eV": 0.0, "states_at_fermi_level_with_spin_orbit_per_eV_per_atom": 0.06, "dimensions_of_bonding": 3, "is_polar": false, "nearest_neighbours_Å": {"Ni–O": 1.81, "Bi–O": 2.08}, "neighbours": {"Bi": "5 O (3 at 2.08 to 2.22 and 2 at 2.60 to 2.61 Å) [1 more O at 3.11 Å]", "Ni": "4 O at 1.81 Å [NiO₄ tetrahedron]", "O1": "3 Bi at 2.22 Å", "O2": "1 Ni at 1.81 Å and 3 Bi at 2.61 Å", "O3": "3 Bi (1 at 2.08, 1 at 2.22 and 1 at 2.60 Å, the nearest two 120° apart)"}, "shortest_distances_of_other_pairs_Å": {"Bi–Bi": 3.6, "Bi–Ni": 3.7}, "lowest_mixture_of_other_formulas": [{"formula": "Bi2O3", "space_group": "P2_1/c", "share_of_atoms": 0.707, "formation_energy_eV_per_atom": -1.284, "structure_is_from": "the Materials Project"}, {"formula": "Bi4O7", "space_group": "P-1", "share_of_atoms": 0.222, "formation_energy_eV_per_atom": -1.197, "structure_is_from": "the Materials Project"}, {"formula": "Ni3O4", "space_group": "Fd-3m", "share_of_atoms": 0.071, "formation_energy_eV_per_atom": -1.127, "structure_is_by_analogy": true}], "energy_above_that_mixture_meV_per_atom": 27}, "notes_on_the_results": {"notes": ["Through its 5 O, Bi shares an edge with 1 Bi, and corners with 8 Bi (Bi–O–Bi 106 to 120°) and 1 Ni. Through its 4 O, Ni shares corners with 12 Bi.", "The formation energy is relative to rhombohedral Bi, ferromagnetic fcc Ni and O₂ molecules.", "The magnetic order is undecided, since the lowest states are too close to rank with confidence.", "A distortion to a lower symmetry strains the crystal by up to 0.2% and shifts atoms by up to 0.04 Å, which is averaged out in the structure that is given.", "Any gap is under 0.05 eV. Its Fermi level lies about 0.2 eV below a gap of about 1.1 eV, with 1 hole between them for every 33 atoms."]}, "run_times": {"relaxation_and_ground_state": ["The learned potential PET-OMat, first guess at the structure, which DFT may not use (33 atoms): 10 s on 4 vCPUs (AMD EPYC).", "r²SCAN single point, 2 runs (33 atoms, spin-polarised): 32 s (32 k-points, light settings) and 68 s (3×3×3 k-mesh) on 4 vCPUs (Intel Xeon).", "r²SCAN single point (66 atoms, 48 k-points, spin-polarised): 94 s on 16 vCPUs (AMD EPYC).", "r²SCAN relaxation (33 atoms, 5×5×5 k-mesh, spin-polarised, 6 steps): 4.6 min on 4 vCPUs (Intel Xeon Platinum 8488C).", "r²SCAN relaxation, 3 runs (33 atoms, spin-polarised): from 64 s (5×5×5 k-mesh, 6 steps) to 91 s (72 k-points, 7 steps) on 16 vCPUs (AMD EPYC), summing to 3.8 min.", "r²SCAN relaxation (33 atoms, 6×6×6 k-mesh, spin-polarised, 2 steps): 4 s on one H100 GPU.", "r²SCAN single point, 12 runs: from 24 s (33 atoms, 4×4×4 k-mesh, light settings) to 9.3 min (33 atoms, 192 k-points, spin-polarised) on 4 vCPUs, summing to 31 min.", "r²SCAN single point (66 atoms, 48 k-points, spin-polarised): 80 s on 16 vCPUs (AMD EPYC).", "r²SCAN single point, 3 runs: from 4 s (33 atoms, 192 k-points) to 5 s (33 atoms, 192 k-points, spin-polarised) on one H100 GPU, summing to 14 s.", "r²SCAN single point (66 atoms, 32 k-points, spin-polarised, light settings): 2.1 min on 4 vCPUs (AMD EPYC 9R45).", "r²SCAN relaxation, 2 runs (spin-polarised): 9 s (33 atoms, 72 k-points, 9 steps) and 20 s (66 atoms, 48 k-points, 7 steps) on one H100 GPU.", "r²SCAN relaxation (33 atoms, 72 k-points, 10 steps): 2.6 min on 4 vCPUs (AMD EPYC 9R45).", "r²SCAN single point with band energies (33 atoms, 192 k-points, bands at 108 k-points, spin-polarised): 3.8 min on 16 vCPUs (Intel Xeon 6975P-C).", "r²SCAN single point with band energies (33 atoms, 192 k-points, bands at 15 k-points, spin-polarised): 4.2 min on 4 vCPUs (Intel Xeon 6975P-C).", "r²SCAN single point with density of states (33 atoms, 32 k-points, 256-point k-mesh for the density of states, spin-polarised): 6.3 min on 4 vCPUs (AMD EPYC).", "r²SCAN+SOC single point with density of states (33 atoms, 32 k-points, 256-point k-mesh for the density of states): 17 min on 16 vCPUs (AMD EPYC).", "Together these used 11 vCPU-hours and 47 s of an H100."]}}